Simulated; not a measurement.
{"formula": "Rb5NpF9", "space_group": "Cmc2_1", "property": "magnetic ground state among collinear orders", "method": {"name": "r²SCAN+U (U = 1 eV on Np)", "program": "dft", "known_error": "Our tests don't give its error for the magnetic order of a compound of Np or Pu, and it can choose the wrong order, or give one to a crystal that really has none."}, "notes": ["The moments are spins alone, and a site's is that within a sphere whose radius is about 0.4 of its atom's shortest bond.", "The values with spin–orbit coupling rest on a further run, with no atom moved and the spins started along c. All the others leave it out. A small change in an actinide's spin doesn't show that the coupling matters little.", "The moments on neptunium are the spins alone, without the orbital moment, which opposes the spin and is usually as large or larger. The real moments on neptunium, and their order, may be quite different, or they may vanish.", "This is the lowest state found from eight collinear starts.", "With spin–orbit coupling a gap in r²SCAN+U is usually too narrow, so it needn't be nearer the real one than the gap without."], "caution": "Some of these results are doubtful; see the notes after them.", "values": {"magnetic_order": "ferromagnetic", "kind_of_order_is_decided_in_this_method": false, "net_moment_μB_per_formula_unit": 3.0, "magnetisation_T": 0.12, "site_moments_μB": {"Np": 2.62}, "with_spin_orbit": {"sizes_of_spin_moments_μB": {"Np": 2.49}, "net_spin_moment_μB_per_formula_unit": 2.87}, "without_it_on_the_same_k_points": {"sizes_of_spin_moments_μB": {"Np": 2.62}, "net_spin_moment_μB_per_formula_unit": 3.0}}, "structure": {"cell": {"a": 8.201, "b": 13.201, "c": 10.826}, "sites": [["Rb", "4a", 0, 0.0796, 0], ["Rb", "8b", 0.2472, 0.3965, 0.1909], ["Rb", "8b", 0.2446, 0.1412, 0.3423], ["Np", "4a", 0, 0.3386, 0.5384], ["F", "4a", 0, 0.0193, 0.2529], ["F", "4a", 0, 0.1584, 0.5142], ["F", "4a", 0, 0.2545, 0.7329], ["F", "4a", 0, 0.3015, 0.3364], ["F", "4a", 0, 0.4518, 0.692], ["F", "8b", 0.1716, 0.4603, 0.4674], ["F", "8b", 0.2394, 0.2183, 0.064]], "relaxed_in": "r²SCAN+U (U = 1 eV on Np)", "starting_structure": "a guess, made by putting other elements into another crystal's structure, and relaxing or resizing it with learned potentials"}, "ground_state": {"method": "r²SCAN+U", "program": "dft", "energy_above_hull_meV_per_atom": 0}, "notes_on_the_results": {"notes": ["The lowest orders that were compared lie within 1 meV per magnetic atom of each other, so in this method the crystal would order only below about 10 K, if at all, unless other pairs of spins couple more strongly.", "The magnetic order is undecided, since the lowest states are too close to rank with confidence. One of them has opposed spins and no net moment, and the values are for another.", "The electrons with a U may settle in several states, and this is the lowest that a search found in this cell."]}}